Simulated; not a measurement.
{"formula": "La4RhZn3", "space_group": "P4/mmm", "property": "Bader charges", "method": {"name": "r²SCAN, with Bader's analysis of the density", "program": "our DFT code", "known_error": "In our tests on over 100 crystals, our DFT code's and VASP's mean charges of an element differed by 0.01 e in the median, and by about 0.3 e at most, in perchlorates, where our DFT code's match a calculation with all the electrons."}, "notes": ["Sites are numbered by element in the order of the structure's list, and are given only where an element's atoms differ by 0.05 e or more.", "A Bader charge is not an oxidation state: in a salt it's usually smaller, and in an alloy it also counts how the atoms share the space.", "Our own script averages the atoms' charges, and gives any maximum of the density on a bond between two like atoms of a non-metal or metalloid to those atoms.", "Electrons between the atoms, as in an electride, count as an atom's unless the density has a maximum there."], "values": {"mean_charges_e": {"La": 1.19, "Rh": -1.54, "Zn": -1.07}, "charges_of_unlike_sites_e": {"La1": 1.25, "La2": 1.12, "Zn1": -1.11, "Zn2": -1.05}, "mean_basin_volumes_Å3": {"La": 24.4, "Rh": 27.0, "Zn": 26.7}}, "structure": {"cell": {"a": 3.721, "c": 14.784}, "sites": [["La", "2g", 0, 0, 0.1121], ["La", "2g", 0, 0, 0.3729], ["Rh", "1c", 0.5, 0.5, 0], ["Zn", "1d", 0.5, 0.5, 0.5], ["Zn", "2h", 0.5, 0.5, 0.2467]], "relaxed_in": "r²SCAN", "starting_structure": "a calculated one from the Alexandria database"}, "ground_state": {"method": "r²SCAN", "program": "our DFT code", "energy_above_hull_meV_per_atom": 51, "magnetic_order": "none"}, "run_times": {"this_property": ["Our DFT code, r²SCAN single point with Bader charges (8 atoms, 484 k-points): 29 s on 4 vCPUs (AMD EPYC)."]}}